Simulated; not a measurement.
{"formula": "CaMgAu2Zn2", "space_group": "P-3m1", "property": "relaxed structure and formation energy", "method": {"name": "r²SCAN", "program": "our DFT code", "known_error": "On alloys and other crystals with few anions or none in our tests, it missed measured formation enthalpies by 0.05 eV per atom and volumes by 1.5% on average. Its competing phases and elements may have used any of our builds. Put on one zero, their energies agreed within 0.13 meV per atom in nine of ten, but about one magnetic run in fifty ended in another state."}, "notes": ["A learned potential took the relaxation's first steps, and DFT finished it. No distortion of lower symmetry was looked for, except any that an order of spins or orbitals brings, so the crystal may be unstable against one.", "The values with spin–orbit coupling rest on a further run, with no atom moved. All the others leave it out. In our tests on six compounds, our DFT code and VASP differed by 0.01 eV per atom on average in the coupling's effect on the formation energy.", "The hull is built from a list of measured and predicted phases of these elements, in the same method. Most of those were relaxed by a learned potential and then loosely by DFT, which in a few left the potential's cell as it was.", "In our tests the cohesive energies of 22 transition metals missed by 0.4 eV per atom on average, and a compound carries its elements' errors in proportion.", "The states at the Fermi level are averaged over about 0.1 eV.", "Our list of phases has no other structure of this formula, so none was compared."], "values": {"formation_energy_eV_per_atom": -0.556, "energy_above_hull_meV_per_atom": 0, "cohesive_energy_eV_per_atom": 2.82, "band_gap_eV": 0.0, "states_at_fermi_level_per_eV_per_atom": 0.37, "unenhanced_sommerfeld_coefficient_mJ_per_K2_per_mol_of_atoms": 0.88, "density_g_per_cm3": 8.35, "volume_Å3_per_atom": 19.51, "magnetic_order": "none", "formation_energy_with_spin_orbit_eV_per_atom": -0.571, "band_gap_with_spin_orbit_eV": 0.0, "states_at_fermi_level_with_spin_orbit_per_eV_per_atom": 0.37, "dimensions_of_bonding": 3, "is_polar": false, "nearest_neighbours_Å": {"Au–Zn": 2.58, "Mg–Zn": 2.92, "Ca–Au": 3.23}, "neighbours": {"Ca": "6 Au at 3.23 Å, 6 Zn at 3.27 Å and 2 Mg at 3.39 Å", "Mg": "6 Zn at 2.92 Å, 6 Au at 2.95 Å and 2 Ca at 3.39 Å", "Au": "4 Zn (3 at 2.58 and 1 at 2.81 Å), 3 Mg at 2.95 Å and 3 Ca at 3.23 Å", "Zn": "4 Au (3 at 2.58 and 1 at 2.81 Å), 3 Mg at 2.92 Å and 3 Ca at 3.27 Å"}, "shortest_distances_of_other_pairs_Å": {"Zn–Zn": 3.77, "Au–Au": 3.86}, "lowest_mixture_of_other_formulas": [{"formula": "CaAuZn", "space_group": "Pnma", "share_of_atoms": 0.343, "formation_energy_eV_per_atom": -0.66, "structure_is_by_analogy": true}, {"formula": "MgAu", "space_group": "Pm-3m", "share_of_atoms": 0.333, "formation_energy_eV_per_atom": -0.61, "structure_is_from": "the Materials Project"}, {"formula": "Ca4Zn51", "space_group": "R-3", "share_of_atoms": 0.18, "formation_energy_eV_per_atom": -0.196, "structure_is_from": "the Materials Project"}, {"formula": "Ca3Au4Zn4", "space_group": "Immm", "share_of_atoms": 0.144, "formation_energy_eV_per_atom": -0.619, "structure_is_by_analogy": true}], "energy_above_that_mixture_meV_per_atom": -2}, "structure": {"cell": {"a": 4.468, "c": 6.772}, "sites": [["Ca", "1a", 0, 0, 0], ["Mg", "1b", 0, 0, 0.5], ["Au", "2d", "1/3", "2/3", 0.2881], ["Zn", "2d", "1/3", "2/3", 0.7025]], "relaxed_in": "r²SCAN", "before_relaxation": {"source": "a calculated one from the Alexandria database", "space_group": "P-3m1", "cell": {"a": 4.518, "c": 6.829}, "sites": [["Ca", "1a", 0, 0, 0], ["Mg", "1b", 0, 0, 0.5], ["Au", "2d", "1/3", "2/3", 0.2855], ["Zn", "2d", "1/3", "2/3", 0.7071]]}}, "notes_on_the_results": {"notes": ["The formation energy is relative to fcc Ca, hcp Mg, fcc Au and hcp Zn.", "The relaxed crystal is itself among the listed phases, one from Alexandria.", "No lower state came from starting with parallel spins."]}, "run_times": {"relaxation_and_ground_state": ["The learned potential PET-MAD, first guess at the structure, which DFT may not use (6 atoms): 11 s on 4 vCPUs (AMD EPYC).", "Our DFT code, r²SCAN single point, 5 runs (6 atoms): from 7 s (320 k-points, light settings) to 14 s (972 k-points) on 4 vCPUs (AMD EPYC), summing to 51 s.", "Our DFT code, r²SCAN relaxation (6 atoms, 450 k-points, 5 steps): 18 s on 4 vCPUs (AMD EPYC).", "Our DFT code, r²SCAN relaxation (6 atoms, 972 k-points, 6 steps): 11 s on 16 vCPUs (AMD EPYC).", "Our DFT code, r²SCAN single point with band energies (6 atoms, 450 k-points, bands at 254 k-points): 28 s on 4 vCPUs (AMD EPYC).", "Our DFT code, r²SCAN single point with density of states (6 atoms, 240 k-points, 1,920-point k-mesh for the density of states): 12 s on 4 vCPUs (AMD EPYC).", "Our DFT code, r²SCAN+SOC single point with density of states (6 atoms, 240 k-points, 1,920-point k-mesh for the density of states): 14 s on 16 vCPUs (AMD EPYC).", "Together these used 15 vCPU-minutes."]}}